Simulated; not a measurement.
{"formula": "Ti6Mn5Si", "space_group": "Pmmn", "property": "surface energy and work function", "of": {"face": "(0 0 1)", "terminations": ["2 Ti, with 2 Mn at 0.13 Å beneath it as cut", "Mn, with Ti2Si at 0.10 Å beneath it as cut"]}, "method": {"name": "r²SCAN on a slab", "program": "dft", "known_error": "In our r²SCAN tests on four faces of Fe and Ni, work functions were 0.25 to 1.0 eV too low, and Fe's mean surface energy matched measurement; other magnets' are untested."}, "notes": ["The slab was started in the crystal's magnetic order, and no other was tried at the face.", "The surface stress is rough: in our test on one face of a metal, it went from 0.8 to 1.9 N/m with the mesh and the thickness.", "The moments are sizes, for each element's outermost atoms, however deep those lie. Each is within a sphere whose radius is about 0.4 of its atom's shortest bond, so a change in that bond at the face changes the value by that alone.", "The cut breaks 23.4 Ti–Mn (2.56 to 2.81 Å), 15.6 Ti–Ti (3.05 Å) and 7.8 Ti–Si (2.67 Å) bonds per nm², besides 7.8 Mn–Si (3.14 Å) contacts, for the two new faces together.", "The slab's two sides differ, so its energy and stress are their means, and any pair of numbers is in the order of the terminations.", "The slab is bare and stoichiometric. A learned potential (PET-OMat) chose its cut and starting positions, from which r²SCAN relaxed it, with its middle held. A reconstruction may have been missed, and no other thickness was tried.", "The remaining notes are on the crystal's structure and ground state.", "r²SCAN can give a metal moments that are too large, or that the real one lacks, and can choose the wrong order."], "values": {"mean_surface_energy_J_per_m2": 1.89, "work_function_eV": [4.44, 4.19], "mean_tensile_surface_stress_averaged_over_directions_N_per_m": 0.0, "outer_atoms_move_out_from_slab_middle_A": [{"Ti": 0.15}, {"Mn": -0.11}], "moment_within_spheres_of_topmost_atoms_μB": [{"Ti": 1.09, "Mn": 3.31}, {"Ti": 0.73, "Mn": 3.23}], "their_moment_within_spheres_in_the_crystal_μB": [{"Ti": 0.74, "Mn": 2.62}, {"Ti": 0.28, "Mn": 0.55}]}, "structure": {"origin_choice": 2, "cell": {"a": 4.256, "b": 6.036, "c": 12.826}, "sites": [["Ti", "4e", 0.25, 0.0052, 0.0895], ["Ti", "4e", 0.25, 0.0069, 0.4241], ["Ti", "4e", 0.25, 0.5138, 0.7401], ["Mn", "2a", 0.25, 0.25, 0.2523], ["Mn", "2a", 0.25, 0.25, 0.5898], ["Mn", "2a", 0.25, 0.25, 0.9201], ["Mn", "2b", 0.25, 0.75, 0.5822], ["Mn", "2b", 0.25, 0.75, 0.9215], ["Si", "2b", 0.25, 0.75, 0.2598]], "relaxed_in": "r²SCAN", "starting_structure": "a calculated one from the Alexandria database", "slab": {"atoms": 48, "thickness_A": 25.7, "surface_cell": {"a": 4.26, "b": 6.04, "gamma": 90.0}}}, "ground_state": {"method": "r²SCAN", "program": "dft", "energy_above_hull_meV_per_atom": 48, "magnetic_order": "antiferromagnetic"}, "notes_on_the_results": {"notes": ["The remaining notes are on the crystal's structure and ground state.", "The crystal's relaxation began in space group Immm with 12 atoms in the primitive cell, and didn't keep that symmetry.", "Against the structure on which the magnetic orders were first compared, the lowest one's relaxation shifts atoms by up to 0.13 Å."]}, "run_times": {"this_property": ["The learned potential PET-OMat, first guess at the structure, which DFT may not use (48 atoms): 10 s on 4 vCPUs (AMD EPYC).", "The learned potential PET-OMat, screening and relaxations of candidate slabs, 3 runs (at most 96 atoms): from 59 s (1 face) to 2.3 min (3 faces) on 16 vCPUs, summing to 4.8 min.", "r²SCAN relaxation in a fixed cell, 3 runs (spin-polarised, cell with vacuum): from 4.7 min (48 atoms, 54 k-points, 7 steps) to 20 min (96 atoms, 18 k-points, 9 steps) on 16 vCPUs (AMD EPYC), summing to 38 min.", "r²SCAN single point, 6 runs (spin-polarised): from 2.0 min (48 atoms, 351 k-points) to 9.8 min (96 atoms, 39 k-points, cell with vacuum) on 16 vCPUs, summing to 28 min.", "Together these used 19 vCPU-hours.", "These runs were for 3 cuts of its faces together."]}}